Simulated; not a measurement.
{"formula": "Hf2Se3S3", "space_group": "Pm", "property": "Seebeck coefficient against doping and temperature", "of": {"carriers": "electrons"}, "method": {"name": "Boltzmann equation at a constant relaxation time, on HSE06's bands with spin–orbit coupling, as our own script fitted them to its levels and r²SCAN's", "program": "The DFT code and BoltzTraP2 26.3.1", "known_error": "In our tests on 16 doped crystals with gaps under 1 eV in r²SCAN, it missed 66 measured coefficients by 20 μV/K in the median, and nine in ten by under 70. Our checks add no k-points between the lines that a note describes, so a value can occasionally be off by several times what they show, above all where many bands cross near an edge, as in a supercell."}, "notes": ["Each mass is that of one parabolic band with as many electrons and the same conductivity or Seebeck coefficient.", "While one sign of carrier conducts, the coefficient depends on how the relaxation time changes with energy, and not on its length. The second set of values has scattering in proportion to the density of states, which in doped crystals missed measurements by more, nearly always falling short, and sometimes had the wrong sign.", "The highest power factor is sought among the dopings of 10¹⁷ to 10²¹ per cm³ that give the coefficient the carriers' own sign, and leave the Fermi level within 0.5 eV of the gap.", "Doping only moves the Fermi level in the static crystal's bands, which is crude at 10²¹ per cm³. Phonon drag and polarons are left out, and whether the crystal can be so doped or so heated isn't calculated."], "caution": "Some of these results are doubtful; see the notes after them.", "structure": {"cell": {"a": 5.304, "b": 3.669, "c": 9.308, "beta": 97.9}, "sites": [["Hf", "1a", 0, 0, 0], ["Hf", "1b", 0.425, 0.5, 0.6785], ["Se", "1a", 0.1709, 0, 0.4957], ["Se", "1a", 0.4748, 0, 0.8953], ["Se", "1b", 0.9495, 0.5, 0.7838], ["S", "1a", 0.5958, 0, 0.5216], ["S", "1b", 0.238, 0.5, 0.1625], ["S", "1b", 0.8454, 0.5, 0.1655]], "relaxed_in": "r²SCAN+rVV10", "starting_structure": "a calculated one from the Materials Project"}, "values": {"net_doping_per_cm3": [1e+18, 1e+19, 1e+20, 1e+21], "seebeck_coefficient_microvolt_per_K": {"300 K": [-580, -384, -205, -56], "600 K": [-676, -478, -283, -100], "900 K": [-707, -519, -322, -129]}, "seebeck_coefficient_with_scattering_by_density_of_states_microvolt_per_K": {"300 K": [-484, -291, -135, -50], "600 K": [-620, -423, -239, -90], "900 K": [-656, -486, -293, -119]}, "seebeck_coefficient_by_axis_microvolt_per_K": {"best conducting": {"300 K": [-538, -342, -242, -61], "600 K": [-703, -504, -305, -107], "900 K": [-730, -535, -335, -134]}, "second": {"300 K": [-636, -438, -167, -44], "600 K": [-638, -441, -248, -84], "900 K": [-664, -490, -295, -116]}, "third": {"300 K": [-512, -315, -124, null], "600 K": [-576, -378, -180, null], "900 K": [null, null, null, null]}}, "conductivity_over_relaxation_time_1e18_per_ohm_m_s": {"300 K": [0.049, 0.49, 5.0, 51], "600 K": [0.05, 0.5, 5.1, 51], "900 K": [0.051, 0.5, 5.0, 49]}, "conductivity_over_relaxation_time_by_axis_1e18_per_ohm_m_s": {"best conducting": {"300 K": [0.079, 0.77, 7.8, 110], "600 K": [0.091, 0.91, 9.5, 110], "900 K": [0.1, 1.0, 10, 110]}, "second": {"300 K": [0.064, 0.66, 6.8, 43], "600 K": [0.058, 0.57, 5.4, 41], "900 K": [0.05, 0.49, 4.8, 40]}, "third": {"300 K": [0.0049, 0.048, 0.38, null], "600 K": [0.0025, 0.024, 0.21, null], "900 K": [null, null, null, null]}}, "undoped_seebeck_coefficient_microvolt_per_K": {"600 K": -35, "900 K": -93}, "undoped_seebeck_coefficient_with_scattering_by_density_of_states_microvolt_per_K": {"600 K": 556, "900 K": 339}, "undoped_seebeck_coefficient_by_axis_microvolt_per_K": {"best conducting": {"600 K": 427, "900 K": 304}, "second": {"600 K": -799, "900 K": -637}, "third": {"600 K": 127, "900 K": 164}}, "undoped_conductivity_over_relaxation_time_1e18_per_ohm_m_s": {"600 K": 8.3e-05, "900 K": 0.0075}, "undoped_conductivity_over_relaxation_time_by_axis_1e18_per_ohm_m_s": {"best conducting": {"600 K": 0.00015, "900 K": 0.013}, "second": {"600 K": 9.3e-05, "900 K": 0.0094}, "third": {"600 K": 4.6e-06, "900 K": 0.00031}}, "undoped_carriers_of_each_sign_per_cm3": {"600 K": 810000000000000.0, "900 K": 7.8e+16}, "fermi_level_above_the_conduction_band_bottom_eV": {"300 K": [-0.09, -0.03, 0.04, 0.19], "600 K": [-0.26, -0.14, -0.01, 0.18], "900 K": [-0.44, -0.26, -0.08, 0.17]}, "conductivity_mass_in_electron_masses": {"300 K": [0.57, 0.57, 0.56, 0.55], "600 K": [0.56, 0.56, 0.56, 0.56], "900 K": [0.56, 0.56, 0.56, 0.57]}, "seebeck_mass_in_electron_masses": {"300 K": [2.0, 2.0, 2.2, 1.9], "600 K": [2.1, 2.1, 2.1, 1.8], "900 K": [1.9, 1.9, 1.9, 1.6]}, "highest_power_factor_over_relaxation_time_1e10_W_per_m_K2_s": {"300 K": 26, "600 K": 59, "900 K": 87}, "doping_at_that_power_factor_per_cm3": {"300 K": 3e+20, "600 K": 5e+20, "900 K": 6e+20}, "seebeck_coefficient_at_that_power_factor_microvolt_per_K": {"300 K": -130, "600 K": -158, "900 K": -166}, "gap_of_these_bands_eV": 1.21}, "ground_state": {"method": "r²SCAN+rVV10", "program": "dft", "energy_above_hull_meV_per_atom": 63, "magnetic_order": "none"}, "notes_on_the_results": {"notes": ["The bands are r²SCAN's, corrected by a fit to HSE06's own levels at 42 k-points. Near the edges the fit misses a point that is left out of it by about 3 meV, on average.", "The bands have a gap of 1.21 eV, against a gap of 0.75 eV in r²SCAN with spin–orbit coupling.", "Within 0.3 eV of their bottom, the conduction bands have minima at the zone-boundary point k = (0, 0, 0.5) (one valley) and at the zone-boundary point k = (0.5, 0, −0.5) (one valley, 0.03 eV higher). Here k is in the reciprocal axes of the conventional cell. Valleys with a barrier of under 15 meV between them count as one. Where two bands cross, the interpolation can make the crossing look like a valley.", "The sums count the calculated bands' states within 1.2 eV of the band edges, with BoltzTraP2's limit on the Fermi function's argument (fd._FD_XMAX) set to 60. For the second set, our script finds the mean squared velocity at each energy in bins of 0.005 meV, on up to eight randomly shifted k-meshes.", "BoltzTraP2 interpolated the bands from 791 k-points that symmetry leaves distinct, and misses further points near the edges by about 1 meV. The crystal's lattice planes lie up to 9.2 Å apart, so each k-point near a band edge was put on a line of 12 across the zone, at right angles to those planes. As a check, the sums were repeated with lines of half as many, and with a Fourier series that is smoother from one line to the next, each time with other random shifts. That changes the given tables of Seebeck coefficients and conductivities by 3% or less, with a coefficient's size taken as at least 86 μV/K and at most 500. The values along an axis are null wherever it conducts under 2% as well as the best, since the fit's errors of a few meV can exceed the bands' own dispersion along it.", "The undoped crystal's own electrons and holes change the coefficient by 10 μV/K or more up to 10¹⁸ per cm³ at 900 K, and the second set's often at heavier doping and lower temperature too. Those values hang on the gap, and on giving electrons and holes the same relaxation time.", "The undoped values hang on the gap, and the coefficient above all on the assumption that electrons and holes have the same relaxation time. At 600 and 900 K the two sets disagree even in its sign, so the bands alone don't settle it. At 600 and 900 K they hold only for a perfect crystal, since a real one's defects can outnumber so few carriers. At 300 K so few carriers cross the gap that they aren't given.", "The values without an axis are for grains of all orientations side by side. In so low a symmetry the axes are the conductivity's principal ones, which are found anew at each doping and temperature. It can conduct under 5% as well along the third as it does at best, so the coefficient there is of little use, and a few carriers of the other sign can set it.", "The remaining notes are on the crystal's structure and ground state.", "At its size, the gap in r²SCAN+rVV10 is typically 20 to 40% too narrow, by our tests, and can be under half the real one."]}, "run_times": {"this_property": ["r²SCAN single point, 2 runs (8 atoms): 5 s (48 k-points) and 33 s (210 k-points) on 4 vCPUs.", "r²SCAN single point with band energies (8 atoms, 126 k-points, bands at 189 k-points): 30 s on 4 vCPUs (Intel Xeon 6975P-C).", "r²SCAN single point with band energies (8 atoms, 126 k-points, bands at 15 k-points): 3 s on one H100 GPU.", "r²SCAN+SOC single point with band energies, 8 runs (8 atoms, 120 k-points): from 18 s (bands at 12 k-points) to 46 s (bands at 118 k-points) on 16 vCPUs (AMD EPYC), summing to 4.6 min.", "Gaussian-process model of a hybrid's correction to the bands, 3 runs: 2 to 4 s each on 4 vCPUs, summing to 8 s.", "HSE06+SOC single point with band energies, 2 runs (8 atoms, 30 k-points, light settings): 93 s (bands at 12 k-points) and 2.8 min (bands at 18 k-points) on 16 vCPUs (AMD EPYC).", "r²SCAN+SOC single point with band energies, 3 runs (8 atoms, 120 k-points): from 2.2 min (bands at 90 k-points) to 2.5 min (bands at 89 k-points) on 16 vCPUs (Intel Xeon), summing to 7.1 min.", "BoltzTraP2, band interpolation and Boltzmann transport, 3 runs (8 atoms, 16 bands): from 21 s (791 irreducible k-points) to 24 s (586 irreducible k-points) on 4 vCPUs (Intel Xeon), summing to 67 s.", "BoltzTraP2, band interpolation and search for valleys (8 atoms, 16 bands, 529 irreducible k-points): 4 s on 4 vCPUs (Intel Xeon).", "Together these used 4.5 vCPU-hours and 3 s of an H100."]}}